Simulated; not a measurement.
{"formula": "Sr2LaPaN4", "space_group": "P2/m", "property": "spin–orbit splittings at the band edges", "method": {"name": "r²SCAN with spin–orbit coupling", "program": "dft", "known_error": "In our tests on 11 semiconductors with no atom heavier than tellurium, r²SCAN's split-off energies were typically 5% under the measured ones (in Carrier and Wei, arXiv:cond-mat/0403409), while its gaps are usually too narrow, and its spin splittings have had only one test against measurement (Sakano et al., arXiv:1205.3005)."}, "notes": ["The bands, and so the gap, were made self-consistent with spin–orbit coupling, with no atom moved.", "The crystal has an inversion, which with time reversal keeps every level twofold, so no band's spins are split.", "Coordinates of k are in the reciprocal axes of the conventional cell.", "The remaining notes are on the crystal's structure and ground state.", "Few compounds of Pa have been made, so a missing competing phase is likelier than usual.", "With spin–orbit coupling a gap in r²SCAN is usually too narrow, so it needn't be nearer the real one than the gap without."], "structure": {"cell": {"a": 6.389, "b": 3.69, "c": 6.394, "beta": 109.61}, "sites": [["Sr", "1a", 0, 0, 0], ["Sr", "1f", 0, 0.5, 0.5], ["La", "1e", 0.5, 0.5, 0], ["Pa", "1g", 0.5, 0, 0.5], ["N", "2m", 0.2955, 0, 0.7275], ["N", "2n", 0.2895, 0.5, 0.2798]], "relaxed_in": "r²SCAN", "starting_structure": "a calculated one from the Alexandria database"}, "values": {"r²SCAN_gap_without_the_coupling_eV": 0.99, "r²SCAN_gap_with_the_coupling_eV": 0.84, "valence_top_at": "Γ", "conduction_bottom_at": "zone-boundary point k = (0.5, 0.5, −0.5)", "valence_spin_splitting_meV": 0, "valence_spin_splitting_coefficient_α_eV_Å": 0, "conduction_spin_splitting_meV": 0, "conduction_spin_splitting_coefficient_α_eV_Å": 0}, "ground_state": {"method": "r²SCAN", "program": "dft", "energy_above_hull_meV_per_atom": 23, "magnetic_order": "none"}, "notes_on_the_results": {"notes": ["Without the coupling, neither edge is a threefold level that lies clear of the other bands, so no split-off energy is given.", "The remaining notes are on the crystal's structure and ground state.", "At its size, the gap in r²SCAN is typically 20 to 40% too narrow, by our tests, and can be under half the real one."]}, "run_times": {"this_property": ["r²SCAN+SOC single point with band energies (8 atoms, 120 k-points, with a search for the band edges over many further k-points): 6 s on 16 vCPUs (AMD EPYC)."]}}